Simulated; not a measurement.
{"formula": "Zn5Ga", "space_group": "P-62m", "property": "optical response and colour of a metal", "method": {"name": "r²SCAN", "program": "dft", "known_error": "In our tests on 21 metals, its reflectance near 633 nm missed the measured one by 4 percentage points in the median, but by 19 to 28 in copper, TiN and AuAl₂, and in an earlier test by 38 in VN."}, "notes": ["The spectrum is that of independent particles, without local fields or spin–orbit coupling. The free electrons' damping isn't calculated, but taken as 0.1 eV. The transitions between bands are smeared by 0.1 eV, and their lifetimes, which would smooth peaks and dips, are left out.", "A reflectance is a flat surface's at normal incidence, and the colour is that of its mirror reflection in daylight. They and ε are means over polarisations. The film is free-standing and has that mean ε, and the sunlight is AM1.5G. The sphere is far smaller than the wavelength, and a value for a range is a mean over photon energy. The dip is the lowest clear local minimum from 390 to 750 nm, and its place is only rough.", "The lowest plasmon is taken as the first energy at which ε₁ rises through zero with an ε₂ under 2, or under 5 if that zero is sharp. The strongest peak of energy loss can lie far higher. Over 8 eV ε₁ often grazes zero, so the plasmon can be many eV wide, and another zero could have counted. Its energy hasn't been tested against measurement."], "caution": "The crystal's structure or ground state is in some doubt; see the notes after the results.", "values": {"unscreened_plasma_energy_of_free_electrons_eV": 8.15, "least_unscreened_plasma_energy_over_polarisations_eV": 7.29, "polarisation_of_plasmon_and_onset": "along c", "lowest_plasmon_eV": 12.67, "interband_onset_eV": null, "reflectance_percent": {"450 nm": 81, "550 nm": 74, "633 nm": 74, "650 nm": 72}, "permittivity_at_633_nm": {"ε1": -19, "ε2": 59}, "dip_in_reflectance": {"wavelength_nm": 670, "reflectance_percent": 72}, "interband_ε2": {"0.5 eV": 62, "0.75 eV": 28, "1 eV": 35, "1.25 eV": 31, "1.5 eV": 38, "2 eV": 56, "3 eV": 14, "5 eV": 1.8}, "plasmonic_quality_−ε1/ε2_at_633_nm": 0.32, "colour_CIELAB": {"L*": 89, "a*": 0, "b*": -4, "C*": 4}, "sunlight_absorbed_by_an_opaque_piece_percent": 22, "daylight_through_a_10_nm_film_percent": 7, "width_of_hyperbolic_range_eV": 0.0, "absorption_of_a_small_sphere_in_water_um2_per_um3": {"400 to 700 nm": 5.8, "700 to 1350 nm": 2.6}, "mean_interband_ε2_from_800_to_2500_nm": 35}, "structure": {"cell": {"a": 4.476, "c": 5.313}, "sites": [["Zn", "2c", "1/3", "2/3", 0], ["Zn", "3g", 0.3331, 0, 0.5], ["Ga", "1a", 0, 0, 0]], "relaxed_in": "r²SCAN", "starting_structure": "a calculated one from the Open Quantum Materials Database"}, "ground_state": {"method": "r²SCAN", "program": "dft", "energy_above_hull_meV_per_atom": 51, "magnetic_order": "none"}, "notes_on_the_results": {"notes": ["The free electrons' plasma energy is 8.15 eV (7.3 across c and 9.7 along c). The plasmon is given for light polarised along c, where the crystal conducts best. That polarisation's ε₁ first rises through zero at 2.15 eV, but with an ε₂ of 18 that is too damped to count as a plasmon. The lowest zero that is sharp, or has little loss, is the plasmon at 12.67 eV.", "Up to 8 eV, the mean ε₂ of the transitions between bands has a local peak of 58 at 1.9 eV. For light polarised along c, the ε₂ of the transitions between bands is already over 1 at 0.3 eV, the lowest energy that is looked at, so no onset is given. A clear window, in which it stays under 1 just above the plasmon, is looked for only where the plasmon lies under 5 eV.", "At 633 nm, by axis, ε is −23 + 80i across c and −11 + 18i along c. Depending on the polarisation, it reflects 77% across c and 67% along c, a contrast of 10 points.", "Between 0.5 and 5 eV, a small sphere of it in water absorbs with its most prominent peak at 2.12 eV, where its cross-section for each volume is 6.5 μm² per μm³ and ε is −3.0 + 16i for the polarisation that absorbs most. By 5 eV that cross-section has risen further, to 48. The sphere's plasmon needs ε₁ near −3.5 and a small ε₂.", "From 1.30 eV to 1.80 eV, ε₁ is negative for one polarisation and positive for another, and that is the widest of several such stretches. But to count as hyperbolic it has to be larger in size than ε₂ in both, and no such range is 0.05 eV wide. Within that stretch it comes nearest at 1.52 eV, where ε is 8.6 + 53i across c and −28 + 15i along c.", "The remaining notes are on the crystal's structure and ground state.", "The crystal's relaxation moved far from the starting structure."]}, "run_times": {"this_property": ["r²SCAN single point with independent-particle optics (6 atoms, 800 k-points, 67 bands, k·p interpolation between the k-points): 87 s on 4 vCPUs (Intel Xeon)."]}}